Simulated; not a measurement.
{"formula": "Zn2SnGeN4", "space_group": "Pmn2_1", "property": "Mössbauer parameters", "of": {"nucleus": "119Sn"}, "method": {"name": "r²SCAN", "program": "dft", "known_error": "In our tests its isomer shifts missed 27 measured ones by 0.12 mm/s on average, and its splittings were typically a quarter off, and too large for tin(II)."}, "notes": ["The parameters are for atoms at rest. The splitting has the sign of eQVzz, for the excited nucleus's tabulated quadrupole moment Q of −132 mb (Stone, IAEA, INDC(NDS)-0833, 2021).", "The isomer shift is against CaSnO₃ or SnO₂, from the density at the nucleus by a straight line that is fitted to measured shifts. How well it ranks similar crystals hasn't been tested.", "Spin–orbit coupling is left out, which can move the gradients at and beside Sn. In our tests it moved some heavy elements' by next to nothing, and Bi's in Bi₂Se₃ by over half."], "structure": {"cell": {"a": 6.487, "b": 5.702, "c": 5.335}, "sites": [["Zn", "4b", 0.2491, 0.1661, 0], ["Sn", "2a", 0, 0.341, 0.5004], ["Ge", "2a", 0, 0.6719, 0.0016], ["N", "2a", 0, 0.3608, 0.8885], ["N", "2a", 0, 0.674, 0.3506], ["N", "4b", 0.2339, 0.8284, 0.8833]], "relaxed_in": "r²SCAN", "starting_structure": "a calculated one from the Alexandria database"}, "values": {"sites": {"Sn": {"isomer_shift_mm_per_s": 0.97, "quadrupole_splitting_mm_per_s": -0.36, "Vzz_1e21_V_per_m2": 4.17, "asymmetry": 0.46, "Vzz_axis": "at 56° to its shortest bond (to N)"}}}, "ground_state": {"method": "r²SCAN", "program": "dft", "energy_above_hull_meV_per_atom": 11, "magnetic_order": "none"}, "notes_on_the_results": {"notes": ["By Löwdin's projections, Sn's valence shell holds 0.99 s and 1.75 p electrons, of which the p orbital along the axis of Vzz holds 0.57 electrons, and the two across it 0.59 each on average. These counts move charge from anions to cations, so they compare only between sites with like neighbours, and to about 0.03 electron. So small an imbalance says little about the gradient. In a few test crystals an s electron was worth about +3.6 mm/s of shift, and a p electron −0.4.", "The remaining notes are on the crystal's structure and ground state.", "At its size, the gap in r²SCAN is typically 20 to 40% too narrow, by our tests, and can be under half the real one."]}, "run_times": {"this_property": ["r²SCAN single point with electric field gradients (16 atoms, 200 k-points): 40 s on 4 vCPUs (AMD EPYC).", "r²SCAN single point (16 atoms, 200 k-points): 22 s on 4 vCPUs (AMD EPYC).", "Together these used 4.1 vCPU-minutes."]}}